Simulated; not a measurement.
{"material": "amorphous Ga₃₅Sn₃₃Zn₃₂ oxide", "nominal_atomic_percent": {"Ga": 13.97, "O": 60.08, "Sn": 13.17, "Zn": 12.77}, "how_its_cells_were_made": "The learned potential PET-MAD-S 1.6 cooled 6 melts of about 100 atoms (starting temperature 3300 to 3700 K) at 73 to 240 K/ps, with its pressure corrected to DFT's, to 45% of their starting temperature, and then to 300 K in a few ps. VASP, in r²SCAN+rVV10 without spin, then relaxed each glass's atoms and volume at 0 K. Springs kept the hot anions from pairing. So fast a quench leaves more disorder than a real glass has, and the composition may really crystallise or unmix.", "cell": "Number 5 of 6. One cell's values scatter about the glass's.", "atoms_in_the_cell": {"Ga": 14, "O": 62, "Sn": 14, "Zn": 13}, "structure": {"method": "A learned potential's quench, last relaxed in r²SCAN+rVV10 by our DFT code.", "cubic_cell_side_angstrom": 10.787, "positions_angstrom": {"Ga": [[7.69, 3.1, 10.0], [2.37, 6.93, 8.86], [1.66, 4.83, 6.21], [0.36, 4.53, 3.11], [5.72, 3.14, 1.99], [5.84, 10.3, 9.29], [4.92, 4.51, 6.74], [4.8, 7.55, 10.53], [1.39, 1.09, 6.94], [10.66, 9.16, 8.61], [1.53, 8.17, 6.27], [8.42, 0.45, 7.84], [2.45, 5.03, 0.72], [0.48, 10.29, 1.21]], "O": [[1.53, 8.77, 1.68], [0.87, 6.47, 5.59], [0.26, 3.53, 9.63], [5.95, 8.43, 9.28], [4.66, 1.63, 2.05], [3.23, 3.61, 10.53], [6.5, 10.73, 0.14], [5.69, 1.53, 5.26], [10.29, 6.18, 2.83], [10.36, 8.56, 6.23], [1.25, 3.86, 1.65], [2.08, 8.83, 4.57], [8.91, 0.33, 3.62], [1.19, 0.62, 2.6], [7.87, 7.93, 4.35], [8.33, 3.11, 6.03], [8.53, 1.56, 9.51], [10.26, 1.29, 0.78], [9.0, 6.58, 10.15], [3.45, 0.16, 0.26], [10.18, 1.11, 7.53], [8.7, 4.07, 0.45], [1.37, 9.83, 7.57], [6.35, 4.77, 5.58], [2.96, 7.53, 7.19], [2.45, 6.29, 2.29], [4.31, 3.41, 8.09], [7.78, 7.11, 7.28], [1.02, 6.05, 0.01], [7.04, 4.18, 8.66], [7.45, 7.65, 1.72], [1.7, 4.32, 4.29], [4.5, 6.98, 3.82], [0.48, 7.44, 8.63], [6.05, 3.24, 0.12], [4.65, 8.45, 1.35], [0.66, 10.15, 10.1], [8.19, 10.37, 6.15], [7.17, 5.19, 2.73], [9.78, 3.34, 3.39], [0.61, 0.66, 5.22], [8.89, 5.48, 5.17], [3.63, 6.04, 10.2], [1.2, 3.05, 6.72], [3.83, 10.08, 3.18], [4.26, 10.65, 8.37], [5.22, 5.92, 7.94], [3.05, 0.68, 5.92], [8.89, 9.62, 8.88], [5.44, 9.14, 6.23], [1.73, 5.24, 8.15], [9.67, 4.82, 7.68], [6.59, 0.53, 7.97], [3.5, 5.0, 5.74], [9.48, 9.58, 1.11], [10.16, 8.84, 3.65], [6.08, 6.04, 10.75], [4.34, 4.32, 2.28], [3.15, 8.41, 9.75], [1.9, 1.38, 8.76], [7.1, 2.56, 3.04], [6.59, 10.15, 2.88]], "Sn": [[3.17, 8.19, 2.78], [9.87, 10.22, 5.17], [5.09, 4.6, 9.6], [7.83, 5.12, 6.98], [7.97, 3.93, 4.19], [3.46, 5.21, 3.76], [8.33, 9.17, 2.68], [10.62, 5.53, 9.24], [7.86, 5.87, 0.91], [2.28, 0.04, 4.18], [2.56, 10.28, 9.35], [5.07, 10.5, 1.59], [5.03, 0.29, 6.54], [9.91, 7.09, 4.7]], "Zn": [[6.4, 6.91, 3.38], [4.86, 7.72, 7.37], [0.54, 7.17, 1.51], [10.2, 1.56, 2.79], [10.72, 1.55, 9.48], [6.98, 0.88, 4.09], [2.28, 3.36, 8.72], [10.06, 3.03, 6.81], [8.54, 0.09, 0.03], [3.32, 2.01, 0.7], [10.49, 3.27, 0.68], [7.86, 7.8, 9.08], [7.28, 8.58, 6.11]]}}, "density": {"method": "The volume that VASP's r²SCAN+rVV10 gave after the learned potential's quench.", "known_error": "It was 4% from the measured density (root mean square) in 45 oxide glasses and dense films.", "g_per_cm3": 5.93}, "thermal_conductivity": {"method": "Calculated by the harmonic theory of Allen and Feldman, in r²SCAN+rVV10 without spin, by our plane-wave PAW DFT code. That relaxed the cell's atoms again at its volume, to 0.003 eV/Å, and found its force constants by perturbation theory, at 500 eV and Γ. They were interpolated to 4×4×4 wavevectors, with the long-ranged forces of the Born charges. A mode's diffusivity sums its couplings to the others by the heat flux, and we gave that sum's delta function a Gaussian's standard deviation of 1 meV, which is four spacings of the lower half of the modes. The modes have Bose–Einstein statistics, and the structure is frozen at every temperature. Anharmonicity, the long free paths of sound waves, any electrons' heat and a film's interfaces are left out.", "known_error": "It usually reads low, and it failed its check on films. For about 55 bulk oxide glasses at room temperature, it gave a median 0.8 of the measured value, and 0.65 to 1.1 for eight in ten. About a quarter of those were measured as diffusivities, which we multiplied by our own heat capacities. For 19 oxide and nitride films the median was 0.8 too, but that range was 0.5 to 1.6, and it predicted the changes between one laboratory's films no better than assuming none. In–Zn and In–Ga–Zn oxides read 0.45 to 0.75, and no oxide of Hf or Zr could be checked. Other temperatures are nearly unchecked, and the cold values can be much lower still, as Si₃N₄'s was at 100 K.", "at_300_k_w_per_m_k": 0.797, "along_x_y_and_z_at_300_k_w_per_m_k": [0.871, 0.725, 0.796], "by_temperature_w_per_m_k": {"100 K": 0.436, "150 K": 0.579, "200 K": 0.678, "250 K": 0.748, "300 K": 0.797, "400 K": 0.858, "500 K": 0.891, "600 K": 0.911}}, "dielectric_response": {"method": "Perturbation theory in r²SCAN+rVV10 by our DFT code, on a shifted 2×2×2 mesh, with the ions' part from the harmonic modes at Γ. One soft mode can dominate that part in a cell.", "known_error": "These weren't themselves checked against measurements. In 356 oxide cells both constants were a median 2% above those of a method in VASP, whose static constant erred by about 25% against measured oxides. That one was 1.6 to 1.8 times too high for five of nine films with much La or Zr, and only 0.4 to 0.6 of the four highest measured constants, those of Nb₂O₅, SrTa₂O₆, LaLuO₃ and a bismuth borate.", "electronic_dielectric_constant": 4.01, "static_dielectric_constant": 12.5, "mean_born_charges_e": {"Ga": 3.04, "O": -2.04, "Sn": 3.96, "Zn": 2.17}}, "notes_on_the_results": {"remarks": ["1 of the 6 melts showed Bragg peaks at first, and ended amorphous only when cooled again, faster."]}, "run_times": ["r²SCAN+rVV10 relaxation, perturbation theory with a field and Allen–Feldman sums in our DFT code (103 atoms): 710 s on 16 vCPUs (AMD EPYC)."]}